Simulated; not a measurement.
{"formula": "Ba4P2S", "space_group": "Fd-3m", "property": "relaxed structure and formation energy", "method": {"name": "r²SCAN+rVV10", "program": "dft"}, "notes": ["A learned potential took the relaxation's first steps, and DFT finished it. No distortion of lower symmetry was looked for, except any that an order of spins or orbitals brings, so the crystal may be unstable against one.", "The hull is built from a list of measured and predicted phases of these elements, in the same method. Most of those were relaxed by a learned potential and then loosely by DFT, which in a few left the potential's cell as it was.", "The formation energy is relative to bcc Ba, black P (measured enthalpies usually start from red P or else from white P, which lies higher) and orthorhombic S₈.", "The gap in r²SCAN+rVV10 is typically 20 to 30% too narrow, by our tests."], "structure": {"origin_choice": 2, "cell": {"a": 13.28}, "sites": [["Ba", "32e", 0.2395, 0.2395, 0.2395], ["P", "16c", 0, 0, 0], ["S", "8b", 0.375, 0.375, 0.375]], "relaxed_in": "r²SCAN+rVV10", "before_relaxation": {"source": "a calculated one from the Alexandria database", "space_group": "Fd-3m", "origin_choice": 2, "cell": {"a": 13.39}, "sites": [["Ba", "32e", 0.2394, 0.2394, 0.2394], ["P", "16c", 0, 0, 0], ["S", "8b", 0.375, 0.375, 0.375]]}}, "values": {"formation_energy_eV_per_atom": -1.479, "energy_above_hull_meV_per_atom": 153, "cohesive_energy_eV_per_atom": 4.2, "band_gap_eV": 1.25, "gap_is_direct": true, "least_direct_gap_eV": 1.25, "density_g_per_cm3": 3.65, "volume_Å3_per_atom": 41.82, "magnetic_order": "none", "dimensions_of_bonding": 3, "is_polar": false, "nearest_neighbours_Å": {"Ba–S": 3.12, "Ba–P": 3.19}, "neighbours": {"Ba": "1 S at 3.12 Å and 3 P at 3.19 Å [BaSP₃, with angles of 95 and 122°]", "P": "6 Ba at 3.19 Å", "S": "4 Ba at 3.12 Å"}, "lowest_mixture_of_other_formulas": [{"formula": "Ba3P2", "space_group": "I-42d", "share_of_atoms": 0.714, "formation_energy_eV_per_atom": -1.259, "structure_is_from": "the Materials Project"}, {"formula": "BaS", "space_group": "Fm-3m", "share_of_atoms": 0.286, "formation_energy_eV_per_atom": -2.448, "structure_is_from": "the Materials Project"}], "energy_above_that_mixture_meV_per_atom": 119}, "notes_on_the_results": {"notes": ["Through its 3 P and 1 S, Ba shares edges with 3 Ba, and corners with 12 Ba (Ba–P/S–Ba 95 to 180°).", "The crystal lies 153 meV per atom above another structure of this formula, one from our own calculations in space group I-42d. That structure has a formation energy of −1.633 eV per atom and 32.4 Å³ per atom, and is listed with 14 atoms in its primitive cell. On its own mesh of k-points, that structure's gap is 1.5 eV in r²SCAN+rVV10.", "The relaxed crystal is itself among the listed phases, one from Alexandria.", "No moments survive from a start with parallel spins.", "The band gap is direct, at Γ."], "on_the_method": {"known_error": "On compounds with a large volume per atom in our tests, it missed measured formation enthalpies by 0.06 eV per atom and volumes by 1.7% on average. Its competing phases and elements may have used any of our builds. Put on one zero, their energies agreed within 0.13 meV per atom in nine of ten, but about one magnetic run in fifty ended in another state."}}, "run_times": {"relaxation_and_ground_state": ["The learned potential PET-MAD, first guess at the structure, which DFT may not use (14 atoms): 11 s on 4 vCPUs (AMD EPYC).", "r²SCAN+rVV10 single point (14 atoms, 16 k-points, spin-polarised): 12 s on 4 vCPUs (AMD EPYC).", "r²SCAN+rVV10 relaxation (14 atoms, 16 k-points, 5 steps): 15 s on 4 vCPUs (AMD EPYC).", "r²SCAN+rVV10 relaxation (14 atoms, 4×4×4 k-mesh, 2 steps): 6 s on 16 vCPUs (AMD EPYC).", "r²SCAN+rVV10 single point with band energies (14 atoms, 16 k-points, bands at 22 k-points): 9 s on 16 vCPUs (AMD EPYC).", "r²SCAN+rVV10 single point with band energies (14 atoms, 16 k-points, bands at 2 k-points): 9 s on 4 vCPUs (AMD EPYC).", "Together these used 7.1 vCPU-minutes."]}}